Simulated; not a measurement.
{"subject": "A step of wet etching: the Ge–N bond of Ge(OH)₃–NHGe(OH)₃, attacked in water by HCl, with 3 further water molecules", "context": "The cluster is a free molecule that stands for one site of the oxidised surface of a nitride of Ge, with no lattice to hold it. The etchant is met in hydrochloric acid and the SC-2 clean. Clusters and etchants are crossed systematically, so this needn't be a workable etch, and one step's rate isn't a film's etch rate.", "cluster_smiles": "[OH][Ge]([OH])([OH])[NH:2][Ge:1]([OH])([OH])[OH]", "etchant_smiles": "[ClH:3]", "numbered_atoms": "1 is the centre, 2 leaves it, and 3 or an atom like it attacks. Protons on N, O, S and halogens are free to move, so the names are of the starting forms.", "total_charge": 0, "method": {"search": "A learned potential (OrbMol-v2), with a correction for the solvent that we fitted to DFT, searched at random for the complexes, intermediates and saddles, with protons passing directly or by way of the other molecules. It kept only paths on which the named etchant breaks the named bond, though a water may bind the centre too, and which leave the cluster's other bonds whole. So an attack by another of the molecules, on another bond or on a capping group may be faster. Most of that search ran on a quicker network that we taught to copy the potential, which then refined the lowest. All structures are closed shells, so no path by way of radicals, or of the solid's own electrons and holes, was searched.", "structures_and_vibrations": "B3LYP-D4 in PySCF, in a C-PCM continuum of water with SMD's radii (but at least 2 Å for metals), then converged the lowest candidates, followed each saddle downhill to both its ends by relaxations in short steps, and gave the vibrations, by differences of its forces. Its basis is def2-SVP on H to F, and def2-TZVP on heavier atoms without the main groups' f functions, with diffuse functions on N, chalcogens and halogens. Every structure, vibration and energy here is from DFT or beyond. ", "energies": "Final energies are single points by PySCF, in the def2-TZVPD basis with density fitting, in SMD's continuum of water at 25 °C, with SMD18's radii for Br and I and at least 2 Å for each metal. Elements past Kr have def2's scalar-relativistic core potentials, and there is no other relativity, no spin–orbit coupling and no counterpoise correction. The second continuum is C-PCM, with 1.2 times the van der Waals radii (1.32 Å for H, and at least 2.4 Å for metals) and no surface tensions. The values in a vacuum are on the same structures. There most ions with two or more negative charges don't bind their last electrons, which only the basis holds in. CCSD(T) is a composite estimate of its basis limit in a vacuum, with ωB97M-V's solvation energy added: Hartree–Fock in quadruple zeta, MP2's correlation extrapolated from triple and quadruple zeta (both by PySCF), and Psi4's DLPNO-CCSD(T) less its local MP2 in triple zeta, with its normal cut-offs, but for a tight one on pairs and looser ones on triples. The bases are jun-cc-pV(n+d)Z for H, B to F and Al to Cl, cc-pwCVnZ for the d block, and aug-cc-pwCVnZ less its highest diffuse shell for the heavier p block, with core potentials from Cu on. The d block's outer cores and the heavier p block's d shells are correlated, and other cores are frozen. On 14 small reactions of ours, the local approximation was 0.014 eV (0.6% of their mean size) from canonical CCSD(T) on average, and at most 0.04 eV (3%), and bound every complex a little too weakly.", "charges_and_bond_orders": "Charges, Wiberg's bond orders (both in intrinsic atomic orbitals) and frontier levels are ωB97M-V's in SMD. Atoms are numbered by their lines in that point's own structure, and angles are in degrees.", "free_energies": "A free energy adds to each method's energy the zero-point and thermal terms of a rigid rotor and harmonic oscillator, with Grimme's free-rotor entropy for soft modes, at 1 mol/L. Each state is the lowest arrangement that was found for it, with no symmetry number or entropy of conformers, so values are for one bond. Changes of conformer and of hydrogen bonds, the moves of protons away from an intermediate's centre or within the reactants' and products' complexes, and a metal's uptake of water are all taken to be fast.", "barriers_and_rates": "The barrier is the largest rise in free energy along the path, from the separate reactants, their complex, or any intermediate that is reached before that rise's top. B3LYP-D4, with estimated thermal terms, judges which minima off the path are so reached. But where such a minimum seemed deep enough to raise the barrier, and its way in lay within about 30 kJ/mol of that top, ωB97M-V at 25 °C settles it for all methods. Every method's barrier is along the path that is lowest by ωB97M-V, which needn't be its own lowest. Rates are Eyring's, with no tunnelling or recrossing. The continuum is that of pure water at 25 °C at every temperature, which is a rough stand-in for a hot or concentrated bath, and its own entropy is counted in the energy. Bringing molecules together costs a gas's entropy here, so a barrier from the separate reactants probably grows too fast with temperature, by roughly 15 kJ/mol in 100 K, and these rates give no reliable activation energy."}, "known_errors": "These calculations missed their check against measurements, in every method. On 31 measured rates of molecules in water, ωB97M-V's barriers are 13 kJ/mol (17%) off on average, which is over a hundredfold in rate. It orders 49 of 53 clearly different pairs of molecules' rates rightly, but its differences are about as far off as the measured ones are large. Against 19 etch rates of Si, Ge and their compounds, each taken as one site's barrier, it's 27 kJ/mol (30%) off, and orders only 16 of 21 clear pairs rightly, so it doesn't predict selectivities. Its 22 activation energies are 30 kJ/mol (51%) too low on average. No molecule tested an oxidation, fluoride's attack on Si, or any bond of Si or Ge but Si–O, and nothing tested HfO₂, ZrO₂, a low-k film or any III–V compound but AlN. In our own tests, three new searches in place of the one, with an earlier and less thorough way of following them up, moved 102 barriers by 4 kJ/mol (6%) on average, 13 of them by over 10, and by at most 26. Converging and vibrating the structures again in a triple-zeta basis on every atom moved 21 smaller cases' barriers by 1.2 kJ/mol (1.4%) on average, and by at most 4. The forces leave out the grid's response. Adding it, on a finer grid, moved 34 structures' free energies by 0.3 kJ/mol on average (0.4% of a typical barrier), and by at most 3.", "separate_reactants": {"about": "The zero of every level is the cluster alone at 1 mol/L, and the etchant together with its waters at 1 mol/L, each in the continuum. That leaves out the coming together of Cl⁻ and H₃O⁺ from a dilute bath, whose free energy is +22 kJ/mol by ωB97M-V at 1 mol/L, from three waters round each.", "cluster": {"centre": "Ge6", "centre's_charge": 1.75, "centre's_neighbours": [{"atoms": "Ge6–N5", "group": "NH(Ge), which leaves", "length_ang": 1.818, "bond_order": 0.82, "charge": -1.1, "hydrogen_bonds_accepted": 0}, {"atoms": "Ge6–O7", "group": "OH", "length_ang": 1.779, "bond_order": 0.77, "charge": -0.89, "hydrogen_bonds_accepted": 0, "angle_from_the_leaving_atom": 110}, {"atoms": "Ge6–O8", "group": "OH", "length_ang": 1.785, "bond_order": 0.76, "charge": -0.88, "hydrogen_bonds_accepted": 0, "angle_from_the_leaving_atom": 115}, {"atoms": "Ge6–O9", "group": "OH", "length_ang": 1.782, "bond_order": 0.76, "charge": -0.88, "hydrogen_bonds_accepted": 0, "angle_from_the_leaving_atom": 108}], "highest_filled_eV": -10.398, "lowest_empty_eV": 0.372}, "etchant_with_its_waters": {"molecules": "Cl⁻ + H₃O⁺ + 2 H₂O", "highest_filled_eV": -9.665}}, "mechanism": "associative: the centre takes a new group, and the bond breaks afterwards", "lowest_path_found": [{"point": "the reactants' complex", "molecules": "Ge₂H₈NO₆⁺ + Cl⁻ + 3 H₂O", "free_energy_at_25_C_kJ_per_mol": {"ωB97M-V": -9.9, "PBE0-D3(BJ)": -15.6, "r²SCAN-D4": -14.5, "LC-ωPBE-D3(BJ)": -7.9, "ωB97M-V in C-PCM": 0.7}, "energy_without_thermal_terms_by_ωB97M-V_kJ_per_mol": -76.0, "centre": "Ge6", "centre's_charge": 1.77, "centre's_neighbours": [{"atoms": "Ge6–N5", "group": "NH₂(Ge), which leaves", "length_ang": 1.937, "bond_order": 0.59, "charge": -0.91, "hydrogen_bonds_accepted": 0}, {"atoms": "Ge6–O7", "group": "OH", "length_ang": 1.756, "bond_order": 0.83, "charge": -0.87, "hydrogen_bonds_accepted": 0, "angle_from_the_leaving_atom": 108}, {"atoms": "Ge6–O8", "group": "OH", "length_ang": 1.755, "bond_order": 0.83, "charge": -0.86, "hydrogen_bonds_accepted": 0, "angle_from_the_leaving_atom": 108}, {"atoms": "Ge6–O9", "group": "OH", "length_ang": 1.762, "bond_order": 0.82, "charge": -0.85, "hydrogen_bonds_accepted": 0, "angle_from_the_leaving_atom": 107}]}, {"point": "saddle 1", "what": "Between the two ends of its descents, Ge6–Cl10 forms.", "unstable_mode_per_cm": "78i", "that_mode_mostly_changes": ["Ge6–Cl10"], "free_energy_at_25_C_kJ_per_mol": {"ωB97M-V": 2.8, "PBE0-D3(BJ)": 3.3, "r²SCAN-D4": 1.6, "LC-ωPBE-D3(BJ)": 9.6, "ωB97M-V in C-PCM": 3.2}, "energy_without_thermal_terms_by_ωB97M-V_kJ_per_mol": -65.2, "centre": "Ge6", "centre's_charge": 1.68, "centre's_neighbours": [{"atoms": "Ge6–N5", "group": "NH₂(Ge), which leaves", "length_ang": 1.926, "bond_order": 0.62, "charge": -0.89, "hydrogen_bonds_accepted": 0}, {"atoms": "Ge6–O7", "group": "OH", "length_ang": 1.796, "bond_order": 0.71, "charge": -0.84, "hydrogen_bonds_accepted": 1, "angle_from_the_leaving_atom": 95}, {"atoms": "Ge6–O8", "group": "OH", "length_ang": 1.786, "bond_order": 0.76, "charge": -0.83, "hydrogen_bonds_accepted": 1, "angle_from_the_leaving_atom": 111}, {"atoms": "Ge6–O9", "group": "OH", "length_ang": 1.769, "bond_order": 0.82, "charge": -0.84, "hydrogen_bonds_accepted": 0, "angle_from_the_leaving_atom": 118}, {"atoms": "Ge6–Cl10", "group": "Cl", "length_ang": 2.8, "bond_order": 0.26, "charge": -0.69, "hydrogen_bonds_accepted": 1, "angle_from_the_leaving_atom": 81}]}, {"point": "intermediate 1", "what": "an adduct", "molecules": "Ge₂H₈NO₆Cl + 3 H₂O", "free_energy_at_25_C_kJ_per_mol": {"ωB97M-V": -20.2, "PBE0-D3(BJ)": -21.2, "r²SCAN-D4": -24.9, "LC-ωPBE-D3(BJ)": -16.4, "ωB97M-V in C-PCM": -22.7}, "energy_without_thermal_terms_by_ωB97M-V_kJ_per_mol": -88.7, "centre": "Ge6", "centre's_charge": 1.59, "centre's_neighbours": [{"atoms": "Ge6–N5", "group": "NH₂(Ge), which leaves", "length_ang": 2.038, "bond_order": 0.48, "charge": -0.89, "hydrogen_bonds_accepted": 0}, {"atoms": "Ge6–O7", "group": "OH", "length_ang": 1.801, "bond_order": 0.72, "charge": -0.83, "hydrogen_bonds_accepted": 1, "angle_from_the_leaving_atom": 89}, {"atoms": "Ge6–O8", "group": "OH", "length_ang": 1.793, "bond_order": 0.76, "charge": -0.86, "hydrogen_bonds_accepted": 0, "angle_from_the_leaving_atom": 87}, {"atoms": "Ge6–O9", "group": "OH", "length_ang": 1.814, "bond_order": 0.68, "charge": -0.81, "hydrogen_bonds_accepted": 2, "angle_from_the_leaving_atom": 88}, {"atoms": "Ge6–Cl10", "group": "Cl", "length_ang": 2.354, "bond_order": 0.61, "charge": -0.5, "hydrogen_bonds_accepted": 0, "angle_from_the_leaving_atom": 179}]}, {"point": "saddle 2", "what": "Between the two ends of its descents, Ge6–N5 breaks.", "unstable_mode_per_cm": "83i", "that_mode_mostly_changes": ["N5–Ge6"], "free_energy_at_25_C_kJ_per_mol": {"ωB97M-V": 5.1, "PBE0-D3(BJ)": 9.7, "r²SCAN-D4": 4.1, "LC-ωPBE-D3(BJ)": 14.4, "ωB97M-V in C-PCM": 2.9}, "energy_without_thermal_terms_by_ωB97M-V_kJ_per_mol": -66.7, "centre": "Ge6", "centre's_charge": 1.59, "centre's_neighbours": [{"atoms": "Ge6–N5", "group": "NH₂(Ge), which leaves", "length_ang": 2.586, "bond_order": 0.19, "charge": -0.94, "hydrogen_bonds_accepted": 0}, {"atoms": "Ge6–O7", "group": "OH", "length_ang": 1.78, "bond_order": 0.75, "charge": -0.85, "hydrogen_bonds_accepted": 1, "angle_from_the_leaving_atom": 83}, {"atoms": "Ge6–O8", "group": "OH", "length_ang": 1.777, "bond_order": 0.77, "charge": -0.84, "hydrogen_bonds_accepted": 1, "angle_from_the_leaving_atom": 84}, {"atoms": "Ge6–O9", "group": "OH", "length_ang": 1.779, "bond_order": 0.79, "charge": -0.85, "hydrogen_bonds_accepted": 0, "angle_from_the_leaving_atom": 82}, {"atoms": "Ge6–Cl10", "group": "Cl", "length_ang": 2.233, "bond_order": 0.75, "charge": -0.43, "hydrogen_bonds_accepted": 0, "angle_from_the_leaving_atom": 176}]}, {"point": "the products' complex", "molecules": "GeH₅NO₃ + GeH₃O₃Cl + 3 H₂O", "free_energy_at_25_C_kJ_per_mol": {"ωB97M-V": -13.9, "PBE0-D3(BJ)": -19.1, "r²SCAN-D4": -19.6, "LC-ωPBE-D3(BJ)": -10.8, "ωB97M-V in C-PCM": -12.4}, "energy_without_thermal_terms_by_ωB97M-V_kJ_per_mol": -83.9, "centre": "Ge6", "centre's_charge": 1.6, "centre's_neighbours": [{"atoms": "Ge6–N5", "group": "NH₂(Ge), which leaves", "length_ang": 3.78, "bond_order": 0, "charge": -0.95, "hydrogen_bonds_accepted": 1}, {"atoms": "Ge6–O7", "group": "OH", "length_ang": 1.76, "bond_order": 0.82, "charge": -0.88, "hydrogen_bonds_accepted": 0}, {"atoms": "Ge6–O8", "group": "OH", "length_ang": 1.772, "bond_order": 0.78, "charge": -0.86, "hydrogen_bonds_accepted": 1}, {"atoms": "Ge6–O9", "group": "OH", "length_ang": 1.777, "bond_order": 0.76, "charge": -0.85, "hydrogen_bonds_accepted": 1}, {"atoms": "Ge6–Cl10", "group": "Cl", "length_ang": 2.162, "bond_order": 0.87, "charge": -0.34, "hydrogen_bonds_accepted": 0}]}], "barrier": {"at_25_C_kJ_per_mol": {"ωB97M-V": 25.3, "PBE0-D3(BJ)": 30.8, "r²SCAN-D4": 29.0, "LC-ωPBE-D3(BJ)": 30.8, "ωB97M-V in C-PCM": 25.6}, "range_over_the_methods_kJ_per_mol": 5.5, "that_range_as_percent_of_ωB97M-V's_barrier": 22, "by_ωB97M-V_it_runs": "from intermediate 1 to saddle 2", "its_parts_by_ωB97M-V_kJ_per_mol": {"energy_in_a_vacuum": 21.0, "the_continuum": 1.0, "zero_point_energy": -2.1, "thermal_enthalpy": -2.3, "minus_T_times_entropy": 7.8}, "the_same_rise_by_the_structures'_B3LYP-D4_kJ_per_mol": 27.9}, "rates": [{"celsius": 25, "barrier_by_ωB97M-V_kJ_per_mol": 25.3, "log10_of_the_rate_per_second_with_1_mol_per_L_of_etchant_with_its_parts_together": {"ωB97M-V": 8.4, "PBE0-D3(BJ)": 7.4, "r²SCAN-D4": 7.7, "LC-ωPBE-D3(BJ)": 7.4, "ωB97M-V in C-PCM": 8.3}}, {"celsius": 80, "barrier_by_ωB97M-V_kJ_per_mol": 26.5, "log10_of_the_rate_per_second_with_1_mol_per_L_of_etchant_with_its_parts_together": {"ωB97M-V": 8.9, "PBE0-D3(BJ)": 8.1, "r²SCAN-D4": 8.4, "LC-ωPBE-D3(BJ)": 8.1, "ωB97M-V in C-PCM": 8.9}}], "net_reaction": {"about": "That bond's reaction with the neutral reagent, between separate molecules in the continuum with no explicit water, each at 1 mol/L but for water, which is pure. Against eight measured equilibria, ωB97M-V's net reactions are 28 kJ/mol (109%) too favourable for the four in which HF replaces a borate's OH, and 6 (47%) off on average for the rest.", "smiles": "Cl + [OH][Ge]([OH])([OH])[NH][Ge]([OH])([OH])[OH] >> [NH2][Ge]([OH])([OH])[OH] + [OH][Ge]([OH])([OH])[Cl]", "free_energy_at_25_C_kJ_per_mol": {"ωB97M-V": -48.9, "PBE0-D3(BJ)": -51.7, "r²SCAN-D4": -52.7, "LC-ωPBE-D3(BJ)": -44.3, "CCSD(T)": -45.7, "ωB97M-V in C-PCM": -44.9}, "energy_without_thermal_terms_by_ωB97M-V_kJ_per_mol": -40.7}, "other_saddles_or_held_points": {"about": "These are the structures' own B3LYP-D4 energies, with no thermal terms, above the reactants' complex. None is on the paths above.", "list": [{"between": ["an adduct", "an adduct"], "is_a_saddle": true, "energy_kJ_per_mol": 30.6, "changing_bonds_ang": ["O–H 1.23", "O–H 1.18"]}, {"between": ["the reactants' complex", "an adduct"], "is_a_saddle": true, "energy_kJ_per_mol": 30.6, "changing_bonds_ang": ["Ge–O 3.00"]}, {"between": ["intermediate 1", "an adduct"], "is_a_saddle": true, "energy_kJ_per_mol": 34.7, "changing_bonds_ang": ["Ge–O 2.56"]}, {"between": ["the reactants' complex", "an adduct"], "is_a_saddle": true, "energy_kJ_per_mol": 35.5, "changing_bonds_ang": ["Ge–Cl 3.25"]}, {"between": ["the reactants' complex", "an adduct"], "is_a_saddle": true, "energy_kJ_per_mol": 36.9, "changing_bonds_ang": ["Ge–Cl 2.69", "O–H 1.36", "O–H 1.10"]}, {"between": ["intermediate 1", "an adduct"], "is_a_saddle": true, "energy_kJ_per_mol": 43.2, "changing_bonds_ang": ["N–H 1.31", "O–H 1.21"]}, {"between": ["an adduct", "an adduct"], "is_a_saddle": true, "energy_kJ_per_mol": 43.6, "changing_bonds_ang": ["Ge–Cl 2.84"]}]}, "starts_in_the_search": 10835, "series": ["M(OH)₃–NHM(OH)₃, in which what changes is the element M", "Ge(OH)₃–NHGe(OH)₃ with each etchant"], "structures_ang": {"the separate cluster": ["O 1.859 0.917 -0.217", "Ge 1.370 -0.513 0.744", "O 1.981 -0.471 2.413", "O 2.193 -1.984 0.176", "N -0.439 -0.484 0.628", "Ge -1.509 0.432 -0.521", "O -0.510 1.445 -1.589", "O -2.588 -0.574 -1.525", "O -2.645 1.405 0.446", "H 2.781 0.889 -0.519", "H 1.577 0.241 2.935", "H 1.927 -2.224 -0.727", "H -0.925 -1.120 1.261", "H 0.423 1.443 -1.276", "H -2.097 -1.132 -2.151", "H -3.398 1.728 -0.077"], "the reactants' complex": ["O 2.330 -0.729 1.730", "Ge 1.398 -0.625 0.254", "O 1.550 -2.177 -0.549", "O 1.837 0.803 -0.681", "N -0.463 -0.377 0.778", "Ge -1.933 -0.325 -0.483", "O -2.009 -1.870 -1.314", "O -1.743 1.118 -1.464", "O -3.394 -0.034 0.459", "Cl 0.581 0.981 -3.522", "O 1.908 1.408 3.274", "O -0.491 2.134 2.091", "O 0.188 -2.032 -2.884", "H 2.219 0.078 2.314", "H 1.102 -2.191 -1.436", "H 1.442 0.838 -1.591", "H -0.680 -1.115 1.465", "H -1.249 2.326 2.666", "H -1.011 1.062 -2.133", "H -3.642 -0.785 1.023", "H -0.505 0.530 1.305", "H 2.567 2.109 3.154", "H 1.072 1.771 2.898", "H 0.342 -1.119 -3.233", "H -0.471 2.860 1.447", "H 0.300 -2.637 -3.634", "H -1.244 -2.000 -1.936"], "saddle 1": ["O 1.009 2.032 1.735", "Ge -0.227 0.807 1.524", "O -1.750 1.523 2.014", "O 0.174 -0.681 2.394", "N -0.355 0.368 -0.371", "Ge 0.185 -1.386 -0.952", "O 1.946 -1.098 -0.746", "O -0.083 -2.599 0.331", "O 0.092 -1.743 -2.683", "Cl -2.590 -1.679 -1.182", "O 1.173 2.299 -1.704", "O -3.659 -0.307 1.517", "O 3.010 1.272 0.081", "H 1.829 1.801 1.221", "H -2.506 0.885 1.868", "H 0.062 -1.493 1.850", "H 0.202 1.089 -0.911", "H 2.495 -1.863 -0.978", "H -1.010 -2.900 0.309", "H -0.832 -1.915 -2.938", "H -1.339 0.495 -0.647", "H 1.364 2.055 -2.623", "H 1.997 2.097 -1.208", "H 3.960 1.266 0.272", "H -3.379 -0.743 0.683", "H 2.763 0.350 -0.176", "H -4.531 0.069 1.319"], "intermediate 1": ["O 2.692 1.315 0.582", "Ge 1.463 0.119 0.966", "O 1.643 -1.388 0.052", "O 1.606 -0.116 2.700", "N -0.267 0.838 0.533", "Ge -1.831 -0.269 -0.159", "O -2.008 -0.985 1.484", "O -2.629 1.285 -0.564", "O -0.682 -1.015 -1.349", "Cl -3.624 -1.545 -0.996", "O -0.277 -1.882 3.422", "O 0.531 0.831 -3.058", "O 2.880 1.750 -2.045", "H 2.783 1.468 -0.404", "H 0.897 -1.472 -0.585", "H 0.944 -0.779 3.044", "H -0.110 1.569 -0.173", "H -2.769 -1.587 1.517", "H -3.504 1.137 -0.958", "H -1.111 -1.700 -1.888", "H -0.605 1.342 1.364", "H -0.924 -1.586 2.739", "H -0.112 1.551 -3.148", "H 0.096 0.179 -2.463", "H -0.700 -1.685 4.272", "H 2.035 1.403 -2.431", "H 3.582 1.221 -2.453"], "saddle 2": ["O -1.129 -1.348 -1.197", "Ge -1.976 -0.987 0.322", "O -3.039 0.436 0.226", "O -3.001 -2.429 0.505", "N -0.746 -0.693 1.681", "Ge 0.735 1.378 1.228", "O -0.630 1.847 0.187", "O 1.912 0.185 0.634", "O 0.475 1.634 2.969", "Cl 2.075 3.145 0.971", "O -0.090 0.914 -2.291", "O 1.295 -2.298 -0.242", "O 2.586 0.643 -2.030", "H -0.786 -0.533 -1.650", "H -2.451 1.221 0.265", "H -3.458 -2.457 1.361", "H -0.140 -1.509 1.809", "H -0.441 1.632 -0.766", "H 1.585 -0.729 0.413", "H -0.058 0.935 3.377", "H 0.901 0.858 -2.338", "H -0.393 1.298 -3.128", "H 0.467 -2.100 -0.737", "H 1.965 -2.469 -0.920", "H 3.102 1.454 -2.157", "H -1.258 -0.574 2.561", "H 2.497 0.544 -1.054"], "the products' complex": ["O -2.481 -2.895 0.197", "Ge -1.329 -1.586 -0.161", "O -1.008 -1.604 -1.902", "O -2.112 -0.063 0.353", "N 0.221 -1.820 0.803", "Ge 0.986 1.881 0.756", "O 0.340 2.316 2.334", "O 1.870 0.347 0.700", "O -0.337 1.910 -0.431", "Cl 2.456 3.396 0.288", "O 0.440 0.590 -2.639", "O -1.586 0.554 3.000", "O 2.947 0.003 -1.836", "H -3.321 -2.797 -0.283", "H -0.485 -0.818 -2.205", "H -1.590 0.715 0.036", "H 0.754 -2.629 0.471", "H -0.381 1.687 2.626", "H 1.243 -0.453 0.745", "H -0.057 1.508 -1.301", "H 1.398 0.372 -2.483", "H 0.380 0.965 -3.530", "H -2.358 0.957 3.426", "H -1.893 0.289 2.101", "H 3.198 -0.923 -1.972", "H 0.026 -1.965 1.798", "H 2.677 0.062 -0.890"]}, "run_times": ["search by a learned potential (OrbMol-v2) plus a model of solvation (27 atoms): 965 s on 32 vCPUs (Intel Xeon).", "convergence of saddles, with the descents to their ends, by B3LYP-D4 in C-PCM water, in PySCF, 9 runs (27 atoms): 412 to 1,312 s each on 16 vCPUs (AMD EPYC).", "relaxation of the lowest candidates by B3LYP-D4 in C-PCM water, in PySCF, 3 runs (27 atoms): 545 to 661 s each on 16 vCPUs (AMD EPYC, Intel Xeon).", "vibrations by B3LYP-D4 in C-PCM water, in PySCF, 5 runs (27 atoms): 721 to 921 s each on 32 vCPUs (AMD EPYC, Intel Xeon).", "search by a learned potential (OrbMol-v2) plus a model of solvation, 2 runs (11 to 16 atoms): 124 to 162 s each on 16 vCPUs (AMD EPYC).", "relaxation of the lowest candidates by B3LYP-D4 in C-PCM water, in PySCF (16 atoms): 223 s on 8 vCPUs (AMD EPYC).", "vibrations by B3LYP-D4 in C-PCM water, in PySCF (16 atoms): 286 s on 16 vCPUs (AMD EPYC).", "relaxation of the lowest candidates by B3LYP-D4 in C-PCM water, in PySCF, 4 runs (2 to 11 atoms): 16 to 324 s each on 4 vCPUs (AMD EPYC).", "vibrations by B3LYP-D4 in C-PCM water, in PySCF, 4 runs (2 to 11 atoms): 7 to 170 s each on 4 vCPUs (AMD EPYC).", "search by a learned potential (OrbMol-v2) plus a model of solvation, 3 runs (2 to 10 atoms): 9 to 231 s each on 4 vCPUs (AMD EPYC).", "def2-TZVPD single points in PySCF, in four functionals in SMD water, and in ωB97M-V also in C-PCM and a vacuum, 5 runs (27 atoms): 632 to 748 s each on 8 vCPUs (AMD EPYC).", "def2-TZVPD single points in PySCF, in four functionals in SMD water, and in ωB97M-V also in C-PCM and a vacuum, 5 runs (2 to 16 atoms): 9 to 407 s each on 4 vCPUs (AMD EPYC, Intel Xeon)."]}